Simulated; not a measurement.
{"series": "dissociative adsorption, as the cover of the other sites changes (reaction: NH₃(g) → NH₂* + H*; crystal: Si; face: (001)-2×1; at the two atoms of one dimer (bare Si and bare Si))", "what_changes": "the cover of the other sites", "about": "These values are gathered from the members' own records, and the series may have further members that aren't given here. A pair of members is compared in the methods that have both. The methods disagree on it if two put it in opposite orders, each by more than any stated margin, and it's otherwise too close to tell if one is within that margin. Signs are counted likewise. A percentage is null where the mean size is within the margin. Agreement between methods doesn't show that they're right.", "quantities": [{"quantity": "the barrier from the lowest earlier minimum on the surface to the saddle, in eV", "methods_and_checks": [{"for": ["H"], "about": "Plane-wave PAW DFT on slabs in the DFT code, with no zero-point terms. A learned potential proposed the structures, r²SCAN+rVV10 converged them, and any other method is a single point on those. This sort of step missed our check against measurements. Against 3 measured activation energies of hydrides' and HCl's sticking on Si(001) and Ge(001), with zero-point terms added and the lowest of our mechanisms for each, r²SCAN+rVV10 was off by 0.33 eV on average (98% of their mean size), and too low in each. On the same structures the error was 0.26 eV (77%) in HSE06-D3(BJ), 0.21 eV (62%) in rev-vdW-DF2, 0.19 eV (57%) in RPBE. An apparent activation energy of sticking is only a rough measure of the saddle's energy from the gas. RPBE has no dispersion term, so can put a state that dispersion binds, as it does a large adsorbed molecule, far too high. The methods' agreement is therefore also counted without it. A value “on a cluster” is a hybrid's on the slab, corrected to the named method on a cluster that is cut from it, and so isn't independent of that hybrid's."}, {"for": ["none"], "about": "Plane-wave PAW DFT on slabs in the DFT code, with no zero-point terms. A learned potential proposed the structures, r²SCAN+rVV10 converged them, and any other method is a single point on those. This sort of step missed our check against measurements. Against 3 measured activation energies of hydrides' and HCl's sticking on Si(001) and Ge(001), with zero-point terms added and the lowest of our mechanisms for each, r²SCAN+rVV10 was off by 0.33 eV on average (98% of their mean size), and too low in each. On the same structures the error was 0.26 eV (77%) in HSE06-D3(BJ), 0.21 eV (62%) in rev-vdW-DF2, 0.19 eV (57%) in RPBE. An apparent activation energy of sticking is only a rough measure of the saddle's energy from the gas. RPBE has no dispersion term, so can put a state that dispersion binds, as it does a large adsorbed molecule, far too high. The methods' agreement is therefore also counted without it."}], "members": [{"member": "H", "r²SCAN+rVV10": 0.79, "CCSD(T) on a cluster": 0.99, "HSE06-D3(BJ)": 0.9, "rev-vdW-DF2": 0.77, "RPBE": 0.79, "ωB97M-V on a cluster": 1.03}, {"member": "none", "r²SCAN+rVV10": 1.0, "HSE06-D3(BJ)": 1.12, "rev-vdW-DF2": 0.96, "RPBE": 0.98}], "agreement": {"margin": 0.03, "all methods but CCSD(T) on a cluster and RPBE and ωB97M-V on a cluster": {"on_each_member's_sign": {"agree": 2, "disagree": 0}, "on_each_pair's_order": {"agree": 1, "disagree": 0}}, "all methods": {"on_each_member's_sign": {"agree": 2, "disagree": 0}, "on_each_pair's_order": {"agree": 1, "disagree": 0}}, "HSE06-D3(BJ) against r²SCAN+rVV10": {"on_each_member's_sign": {"agree": 2, "disagree": 0}, "on_each_pair's_order": {"agree": 1, "disagree": 0}, "mean_difference": 0.115, "mean_absolute_difference_as_percent_of_the_mean_size": 12.8, "mean_absolute_difference_in_changes_between_members_as_percent_of_their_mean_size": 4.8}, "rev-vdW-DF2 against r²SCAN+rVV10": {"on_each_member's_sign": {"agree": 2, "disagree": 0}, "on_each_pair's_order": {"agree": 1, "disagree": 0}, "mean_difference": -0.03, "mean_absolute_difference_as_percent_of_the_mean_size": 3.4, "mean_absolute_difference_in_changes_between_members_as_percent_of_their_mean_size": 9.5}, "RPBE against r²SCAN+rVV10": {"on_each_member's_sign": {"agree": 2, "disagree": 0}, "on_each_pair's_order": {"agree": 1, "disagree": 0}, "mean_difference": -0.01, "mean_absolute_difference_as_percent_of_the_mean_size": 1.1, "mean_absolute_difference_in_changes_between_members_as_percent_of_their_mean_size": 9.5}}}, {"quantity": "the largest rise on the whole way from the reactants to the products, any desorption included, in eV", "methods_and_checks": [{"for": ["H"], "about": "Plane-wave PAW DFT on slabs in the DFT code, with no zero-point terms. A learned potential proposed the structures, r²SCAN+rVV10 converged them, and any other method is a single point on those. This sort of step missed our check against measurements. Against 3 measured activation energies of hydrides' and HCl's sticking on Si(001) and Ge(001), with zero-point terms added and the lowest of our mechanisms for each, r²SCAN+rVV10 was off by 0.33 eV on average (98% of their mean size), and too low in each. On the same structures the error was 0.26 eV (77%) in HSE06-D3(BJ), 0.21 eV (62%) in rev-vdW-DF2, 0.19 eV (57%) in RPBE. An apparent activation energy of sticking is only a rough measure of the saddle's energy from the gas. RPBE has no dispersion term, so can put a state that dispersion binds, as it does a large adsorbed molecule, far too high. The methods' agreement is therefore also counted without it. A value “on a cluster” is a hybrid's on the slab, corrected to the named method on a cluster that is cut from it, and so isn't independent of that hybrid's."}, {"for": ["none"], "about": "Plane-wave PAW DFT on slabs in the DFT code, with no zero-point terms. A learned potential proposed the structures, r²SCAN+rVV10 converged them, and any other method is a single point on those. This sort of step missed our check against measurements. Against 3 measured activation energies of hydrides' and HCl's sticking on Si(001) and Ge(001), with zero-point terms added and the lowest of our mechanisms for each, r²SCAN+rVV10 was off by 0.33 eV on average (98% of their mean size), and too low in each. On the same structures the error was 0.26 eV (77%) in HSE06-D3(BJ), 0.21 eV (62%) in rev-vdW-DF2, 0.19 eV (57%) in RPBE. An apparent activation energy of sticking is only a rough measure of the saddle's energy from the gas. RPBE has no dispersion term, so can put a state that dispersion binds, as it does a large adsorbed molecule, far too high. The methods' agreement is therefore also counted without it."}], "members": [{"member": "H", "r²SCAN+rVV10": 0.79, "CCSD(T) on a cluster": 0.99, "HSE06-D3(BJ)": 0.9, "rev-vdW-DF2": 0.77, "RPBE": 0.79, "ωB97M-V on a cluster": 1.03}, {"member": "none", "r²SCAN+rVV10": 1.0, "HSE06-D3(BJ)": 1.12, "rev-vdW-DF2": 0.96, "RPBE": 0.98}], "agreement": {"margin": 0.03, "all methods but CCSD(T) on a cluster and RPBE and ωB97M-V on a cluster": {"on_each_member's_sign": {"agree": 2, "disagree": 0}, "on_each_pair's_order": {"agree": 1, "disagree": 0}}, "all methods": {"on_each_member's_sign": {"agree": 2, "disagree": 0}, "on_each_pair's_order": {"agree": 1, "disagree": 0}}, "HSE06-D3(BJ) against r²SCAN+rVV10": {"on_each_member's_sign": {"agree": 2, "disagree": 0}, "on_each_pair's_order": {"agree": 1, "disagree": 0}, "mean_difference": 0.115, "mean_absolute_difference_as_percent_of_the_mean_size": 12.8, "mean_absolute_difference_in_changes_between_members_as_percent_of_their_mean_size": 4.8}, "rev-vdW-DF2 against r²SCAN+rVV10": {"on_each_member's_sign": {"agree": 2, "disagree": 0}, "on_each_pair's_order": {"agree": 1, "disagree": 0}, "mean_difference": -0.03, "mean_absolute_difference_as_percent_of_the_mean_size": 3.4, "mean_absolute_difference_in_changes_between_members_as_percent_of_their_mean_size": 9.5}, "RPBE against r²SCAN+rVV10": {"on_each_member's_sign": {"agree": 2, "disagree": 0}, "on_each_pair's_order": {"agree": 1, "disagree": 0}, "mean_difference": -0.01, "mean_absolute_difference_as_percent_of_the_mean_size": 1.1, "mean_absolute_difference_in_changes_between_members_as_percent_of_their_mean_size": 9.5}}}, {"quantity": "the saddle's energy from the gas, in eV", "methods_and_checks": [{"for": ["H"], "about": "Plane-wave PAW DFT on slabs in the DFT code, with no zero-point terms. A learned potential proposed the structures, r²SCAN+rVV10 converged them, and any other method is a single point on those. This sort of step missed our check against measurements. Against 3 measured activation energies of hydrides' and HCl's sticking on Si(001) and Ge(001), with zero-point terms added and the lowest of our mechanisms for each, r²SCAN+rVV10 was off by 0.33 eV on average (98% of their mean size), and too low in each. On the same structures the error was 0.26 eV (77%) in HSE06-D3(BJ), 0.21 eV (62%) in rev-vdW-DF2, 0.19 eV (57%) in RPBE. An apparent activation energy of sticking is only a rough measure of the saddle's energy from the gas. RPBE has no dispersion term, so can put a state that dispersion binds, as it does a large adsorbed molecule, far too high. The methods' agreement is therefore also counted without it. A value “on a cluster” is a hybrid's on the slab, corrected to the named method on a cluster that is cut from it, and so isn't independent of that hybrid's."}, {"for": ["none"], "about": "Plane-wave PAW DFT on slabs in the DFT code, with no zero-point terms. A learned potential proposed the structures, r²SCAN+rVV10 converged them, and any other method is a single point on those. This sort of step missed our check against measurements. Against 3 measured activation energies of hydrides' and HCl's sticking on Si(001) and Ge(001), with zero-point terms added and the lowest of our mechanisms for each, r²SCAN+rVV10 was off by 0.33 eV on average (98% of their mean size), and too low in each. On the same structures the error was 0.26 eV (77%) in HSE06-D3(BJ), 0.21 eV (62%) in rev-vdW-DF2, 0.19 eV (57%) in RPBE. An apparent activation energy of sticking is only a rough measure of the saddle's energy from the gas. RPBE has no dispersion term, so can put a state that dispersion binds, as it does a large adsorbed molecule, far too high. The methods' agreement is therefore also counted without it."}], "members": [{"member": "H", "r²SCAN+rVV10": -0.62, "CCSD(T) on a cluster": -0.36, "HSE06-D3(BJ)": -0.53, "rev-vdW-DF2": -0.51, "RPBE": -0.13, "ωB97M-V on a cluster": -0.43}, {"member": "none", "r²SCAN+rVV10": -0.66, "HSE06-D3(BJ)": -0.53, "rev-vdW-DF2": -0.52, "RPBE": -0.11}], "agreement": {"margin": 0.03, "all methods but CCSD(T) on a cluster and RPBE and ωB97M-V on a cluster": {"on_each_member's_sign": {"agree": 2, "disagree": 0}, "on_each_pair's_order": {"agree": 0, "disagree": 0, "too_close_to_tell": 1}}, "all methods": {"on_each_member's_sign": {"agree": 2, "disagree": 0}, "on_each_pair's_order": {"agree": 0, "disagree": 0, "too_close_to_tell": 1}}, "HSE06-D3(BJ) against r²SCAN+rVV10": {"on_each_member's_sign": {"agree": 2, "disagree": 0}, "on_each_pair's_order": {"agree": 0, "disagree": 0, "too_close_to_tell": 1}, "mean_difference": 0.11, "mean_absolute_difference_as_percent_of_the_mean_size": 17.2, "mean_absolute_difference_in_changes_between_members_as_percent_of_their_mean_size": 100.0}, "rev-vdW-DF2 against r²SCAN+rVV10": {"on_each_member's_sign": {"agree": 2, "disagree": 0}, "on_each_pair's_order": {"agree": 0, "disagree": 0, "too_close_to_tell": 1}, "mean_difference": 0.125, "mean_absolute_difference_as_percent_of_the_mean_size": 19.5, "mean_absolute_difference_in_changes_between_members_as_percent_of_their_mean_size": 75.0}, "RPBE against r²SCAN+rVV10": {"on_each_member's_sign": {"agree": 2, "disagree": 0}, "on_each_pair's_order": {"agree": 0, "disagree": 0, "too_close_to_tell": 1}, "mean_difference": 0.52, "mean_absolute_difference_as_percent_of_the_mean_size": 81.2, "mean_absolute_difference_in_changes_between_members_as_percent_of_their_mean_size": 150.0}}}, {"quantity": "the adsorption energy, in eV", "methods_and_checks": [{"for": ["H"], "about": "Plane-wave PAW DFT on slabs in the DFT code, with no zero-point terms. A learned potential proposed the structures, r²SCAN+rVV10 converged them, and any other method is a single point on those. This sort of step missed our check against measurements. Against 3 measured activation energies of hydrides' and HCl's sticking on Si(001) and Ge(001), with zero-point terms added and the lowest of our mechanisms for each, r²SCAN+rVV10 was off by 0.33 eV on average (98% of their mean size), and too low in each. On the same structures the error was 0.26 eV (77%) in HSE06-D3(BJ), 0.21 eV (62%) in rev-vdW-DF2, 0.19 eV (57%) in RPBE. An apparent activation energy of sticking is only a rough measure of the saddle's energy from the gas. RPBE has no dispersion term, so can put a state that dispersion binds, as it does a large adsorbed molecule, far too high. The methods' agreement is therefore also counted without it. A value “on a cluster” is a hybrid's on the slab, corrected to the named method on a cluster that is cut from it, and so isn't independent of that hybrid's."}, {"for": ["none"], "about": "Plane-wave PAW DFT on slabs in the DFT code, with no zero-point terms. A learned potential proposed the structures, r²SCAN+rVV10 converged them, and any other method is a single point on those. This sort of step missed our check against measurements. Against 3 measured activation energies of hydrides' and HCl's sticking on Si(001) and Ge(001), with zero-point terms added and the lowest of our mechanisms for each, r²SCAN+rVV10 was off by 0.33 eV on average (98% of their mean size), and too low in each. On the same structures the error was 0.26 eV (77%) in HSE06-D3(BJ), 0.21 eV (62%) in rev-vdW-DF2, 0.19 eV (57%) in RPBE. An apparent activation energy of sticking is only a rough measure of the saddle's energy from the gas. RPBE has no dispersion term, so can put a state that dispersion binds, as it does a large adsorbed molecule, far too high. The methods' agreement is therefore also counted without it."}], "members": [{"member": "H", "r²SCAN+rVV10": -1.41, "CCSD(T) on a cluster": -1.35, "HSE06-D3(BJ)": -1.43, "rev-vdW-DF2": -1.28, "RPBE": -0.92, "ωB97M-V on a cluster": -1.47}, {"member": "none", "r²SCAN+rVV10": -1.66, "HSE06-D3(BJ)": -1.65, "rev-vdW-DF2": -1.48, "RPBE": -1.09}], "agreement": {"margin": 0.03, "all methods but CCSD(T) on a cluster and RPBE and ωB97M-V on a cluster": {"on_each_member's_sign": {"agree": 2, "disagree": 0}, "on_each_pair's_order": {"agree": 1, "disagree": 0}}, "all methods": {"on_each_member's_sign": {"agree": 2, "disagree": 0}, "on_each_pair's_order": {"agree": 1, "disagree": 0}}, "HSE06-D3(BJ) against r²SCAN+rVV10": {"on_each_member's_sign": {"agree": 2, "disagree": 0}, "on_each_pair's_order": {"agree": 1, "disagree": 0}, "mean_difference": -0.005, "mean_absolute_difference_as_percent_of_the_mean_size": 1.0, "mean_absolute_difference_in_changes_between_members_as_percent_of_their_mean_size": 12.0}, "rev-vdW-DF2 against r²SCAN+rVV10": {"on_each_member's_sign": {"agree": 2, "disagree": 0}, "on_each_pair's_order": {"agree": 1, "disagree": 0}, "mean_difference": 0.155, "mean_absolute_difference_as_percent_of_the_mean_size": 10.1, "mean_absolute_difference_in_changes_between_members_as_percent_of_their_mean_size": 20.0}, "RPBE against r²SCAN+rVV10": {"on_each_member's_sign": {"agree": 2, "disagree": 0}, "on_each_pair's_order": {"agree": 1, "disagree": 0}, "mean_difference": 0.53, "mean_absolute_difference_as_percent_of_the_mean_size": 34.5, "mean_absolute_difference_in_changes_between_members_as_percent_of_their_mean_size": 32.0}}}, {"quantity": "the reaction energy, in eV", "methods_and_checks": [{"for": ["H"], "about": "Plane-wave PAW DFT on slabs in the DFT code, with no zero-point terms. A learned potential proposed the structures, r²SCAN+rVV10 converged them, and any other method is a single point on those. This sort of step missed our check against measurements. Against 3 measured activation energies of hydrides' and HCl's sticking on Si(001) and Ge(001), with zero-point terms added and the lowest of our mechanisms for each, r²SCAN+rVV10 was off by 0.33 eV on average (98% of their mean size), and too low in each. On the same structures the error was 0.26 eV (77%) in HSE06-D3(BJ), 0.21 eV (62%) in rev-vdW-DF2, 0.19 eV (57%) in RPBE. An apparent activation energy of sticking is only a rough measure of the saddle's energy from the gas. RPBE has no dispersion term, so can put a state that dispersion binds, as it does a large adsorbed molecule, far too high. The methods' agreement is therefore also counted without it. A value “on a cluster” is a hybrid's on the slab, corrected to the named method on a cluster that is cut from it, and so isn't independent of that hybrid's."}, {"for": ["none"], "about": "Plane-wave PAW DFT on slabs in the DFT code, with no zero-point terms. A learned potential proposed the structures, r²SCAN+rVV10 converged them, and any other method is a single point on those. This sort of step missed our check against measurements. Against 3 measured activation energies of hydrides' and HCl's sticking on Si(001) and Ge(001), with zero-point terms added and the lowest of our mechanisms for each, r²SCAN+rVV10 was off by 0.33 eV on average (98% of their mean size), and too low in each. On the same structures the error was 0.26 eV (77%) in HSE06-D3(BJ), 0.21 eV (62%) in rev-vdW-DF2, 0.19 eV (57%) in RPBE. An apparent activation energy of sticking is only a rough measure of the saddle's energy from the gas. RPBE has no dispersion term, so can put a state that dispersion binds, as it does a large adsorbed molecule, far too high. The methods' agreement is therefore also counted without it."}], "members": [{"member": "H", "r²SCAN+rVV10": -2.45, "CCSD(T) on a cluster": -2.39, "HSE06-D3(BJ)": -2.36, "rev-vdW-DF2": -2.2, "RPBE": -1.85, "ωB97M-V on a cluster": -2.5}, {"member": "none", "r²SCAN+rVV10": -2.37, "HSE06-D3(BJ)": -2.25, "rev-vdW-DF2": -2.1, "RPBE": -1.71}], "agreement": {"margin": 0.03, "all methods but CCSD(T) on a cluster and RPBE and ωB97M-V on a cluster": {"on_each_member's_sign": {"agree": 2, "disagree": 0}, "on_each_pair's_order": {"agree": 1, "disagree": 0}}, "all methods": {"on_each_member's_sign": {"agree": 2, "disagree": 0}, "on_each_pair's_order": {"agree": 1, "disagree": 0}}, "HSE06-D3(BJ) against r²SCAN+rVV10": {"on_each_member's_sign": {"agree": 2, "disagree": 0}, "on_each_pair's_order": {"agree": 1, "disagree": 0}, "mean_difference": 0.105, "mean_absolute_difference_as_percent_of_the_mean_size": 4.4, "mean_absolute_difference_in_changes_between_members_as_percent_of_their_mean_size": 37.5}, "rev-vdW-DF2 against r²SCAN+rVV10": {"on_each_member's_sign": {"agree": 2, "disagree": 0}, "on_each_pair's_order": {"agree": 1, "disagree": 0}, "mean_difference": 0.26, "mean_absolute_difference_as_percent_of_the_mean_size": 10.8, "mean_absolute_difference_in_changes_between_members_as_percent_of_their_mean_size": 25.0}, "RPBE against r²SCAN+rVV10": {"on_each_member's_sign": {"agree": 2, "disagree": 0}, "on_each_pair's_order": {"agree": 1, "disagree": 0}, "mean_difference": 0.63, "mean_absolute_difference_as_percent_of_the_mean_size": 26.1, "mean_absolute_difference_in_changes_between_members_as_percent_of_their_mean_size": 75.0}}}]}